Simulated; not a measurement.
{"formula": "Ca3Zn6Ga5", "space_group": "Pmmn", "property": "orbital make-up of the electronic states", "method": {"name": "r²SCAN, with Löwdin's projections of the states", "program": "our DFT code", "known_error": "In our tests on 61 crystals, our DFT code and VASP agreed within 0.05 eV on a centre and 1 point on a share nine times in ten, but another choice of orbitals often changes a share by 10 to 60% of itself, and typically moves a centre by 0.1 eV, or by 0.3 for an early metal's d and 0.7 for a metal's p."}, "notes": ["Our DFT code projects the states on free atoms' orbitals, made orthogonal by Löwdin's method, and our own script averages over energy, so counts and shares are approximate.", "A shell's centre is the mean energy of the middle 80% of its filled states, over all its element's atoms, and its marks are the means around their 10% and 90% points. Its count includes its share of the bonds, so a formally empty shell has one too.", "In our tests against measurement (in arXiv:1505.05245 and arXiv:2007.11150), r²SCAN put the d states of Zn and Cd 1.6 to 3.2 eV too high.", "Energies are from the Fermi level, and states are counted down to −17 eV. A shell may have gaps between its marks, so its centre is a mean and needn't be a level. Weight in a distant band can pull a mark far out, and the centre too.", "Densities of states are of both spins, and are converged to about 5%, except beside narrow peaks and in dips. Those at the Fermi level are averaged over about 0.1 eV, so beside a steep edge they take in its tail.", "The rest of the states lies in shells that aren't named, such as most elements' outer s, or in no orbital, as between the atoms. Most metals' empty p shells aren't projected on, so their neighbours' counts and shares take in part of that weight.", "The empty d shell of Ca is projected on for the shares, and not for the counts.", "The d shell of Ca is wide enough to take in part of the neighbours' states, so its weight at the Fermi level can be too high."], "structure": {"origin_choice": 2, "cell": {"a": 4.273, "b": 12.642, "c": 9.552}, "sites": [["Ca", "2a", 0.25, 0.25, 0.2496], ["Ca", "4e", 0.25, 0.5536, 0.2478], ["Zn", "2b", 0.25, 0.75, 0.0465], ["Zn", "2b", 0.25, 0.75, 0.4531], ["Zn", "4e", 0.25, 0.1073, 0.9765], ["Zn", "4e", 0.25, 0.5877, 0.6131], ["Ga", "2a", 0.25, 0.25, 0.7596], ["Ga", "4e", 0.25, 0.1124, 0.5302], ["Ga", "4e", 0.25, 0.5893, 0.8818]], "relaxed_in": "r²SCAN", "starting_structure": "a calculated one from the Alexandria database"}, "values": {"filled_shells": {"Zn 3d": {"electrons_per_atom": 10.0, "centre_eV": -7.61, "lower_mark_eV": -8.0, "upper_mark_eV": -7.3}, "Ga 4s": {"electrons_per_atom": 1.5, "centre_eV": -6.36, "lower_mark_eV": -9.1, "upper_mark_eV": -2.3}, "Ga 4p": {"electrons_per_atom": 3.2, "centre_eV": -2.63, "lower_mark_eV": -6.9, "upper_mark_eV": -0.5}}, "states_at_the_fermi_level_per_eV_per_atom": 0.27, "mean_states_per_eV_per_atom_in_ranges_from_the_fermi_level": {"−1.5 to 0 eV": 0.39, "−0.3 to 0 eV": 0.31, "0 to 0.3 eV": 0.25, "0 to 1.5 eV": 0.31}, "shares_at_the_fermi_level_percent": {"Ga 4p": 49, "Ca 3d": 27, "Ga 4s": 5, "Zn 3d": 2, "the rest": 18}, "states_at_the_fermi_level_per_eV_per_atom_of_its_element": {"Ca 3d": 0.34, "Zn 3d": 0.01, "Ga 4s": 0.035, "Ga 4p": 0.38}}, "ground_state": {"method": "r²SCAN", "program": "our DFT code", "energy_above_hull_meV_per_atom": 38, "magnetic_order": "none"}, "notes_on_the_results": {"notes": ["Within 1.5 eV of the Fermi level the density of states, per eV and atom and averaged over about 0.1 eV, is highest (0.45) at −1.05 eV. Within 1.5 eV of the Fermi level it is lowest (0.25) at +0.25 eV."]}, "run_times": {"this_property": ["Our DFT code, r²SCAN single point with density of states, 2 runs (28 atoms, 96 k-points, 630-point k-mesh for the density of states): 74 s to 3.2 min each on 16 vCPUs.", "Of these, the runs added for the analysis of the shells (methods run: r²SCAN) used 51 vCPU-minutes.", "Of these, the runs added for the analysis of the Fermi level (methods run: r²SCAN) used 20 vCPU-minutes.", "A calculation may also rest on runs that weren't added for it."]}}